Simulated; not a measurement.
{"formula": "NH4Ga(NH3)F4", "space_group": "C2/m", "property": "lattice thermal conductivity", "of": {"temperature_K": 300}, "method": {"name": "harmonic phonons by finite displacements in r²SCAN+rVV10", "program": "Our DFT code for the forces and phonopy 4.13 for the interpolation, with our own scripts for the force constants and sums", "known_error": "In our tests of r²SCAN, 11 of 136 crystals with a measured structure had an imaginary mode, and in 7 crystals whose lowest mode was at 20i to 73i cm⁻¹, VASP's lay within 9 cm⁻¹ of it."}, "notes": ["Wavevectors q are in the reciprocal axes of the conventional cell.", "The remaining notes are on the crystal's structure and ground state.", "The gap in r²SCAN+rVV10 is typically 20 to 30% too narrow, by our tests."], "caution": "Some of these results are doubtful; see the notes after them.", "values": {"conductivity_W_per_m_K": null}, "structure": {"cell": {"a": 10.139, "b": 6.488, "c": 7.386, "beta": 115.85}, "sites": [["Ga", "2a", 0, 0, 0], ["Ga", "2c", 0, 0, 0.5], ["N", "4i", 0.2115, 0, 0.0472], ["N", "4i", 0.376, 0, 0.6507], ["H", "4i", 0.2214, 0, 0.916], ["H", "4i", 0.4045, 0, 0.5351], ["H", "4i", 0.4636, 0, 0.7898], ["H", "8j", 0.1868, 0.3731, 0.3589], ["H", "8j", 0.2353, 0.3741, 0.8701], ["F", "4g", 0, 0.2862, 0], ["F", "4i", 0.0777, 0, 0.3018], ["F", "8j", 0.1355, 0.2061, 0.6455]], "relaxed_in": "r²SCAN+rVV10", "starting_structure": "a calculated one from the Materials Project"}, "ground_state": {"method": "r²SCAN+rVV10", "program": "our DFT code", "energy_above_hull_meV_per_atom": 5, "magnetic_order": "none"}, "notes_on_the_results": {"notes": ["No conductivity was calculated, since the Boltzmann equation needs every phonon to be real.", "There are imaginary modes at 6 of the 6 wavevectors that were calculated. The lowest calculated mode is 316i cm⁻¹ at q = (1, 0, 1/2). It has 97% of its kinetic energy on H. H moves furthest. So the crystal would distort at 0 K, unless zero-point motion prevents it. Heat can make such a structure stable, which harmonic phonons can't show."]}, "run_times": {"this_property": ["Our DFT code, r²SCAN+rVV10 single point, 219 runs: from 6 s (28 atoms, 4×4×4 k-mesh) to 17 s (56 atoms, 32 k-points) on 16 vCPUs, summing to 42 min.", "Our DFT code, r²SCAN DFPT permittivity and Born charges with their ground state (28 atoms, 45 k-points, further k-points of its own for the field's response): 11 s on 16 vCPUs (AMD EPYC).", "phonopy, phonon spectrum and thermal properties from given force constants (28 atoms): 12 s on 4 vCPUs (AMD EPYC).", "phonopy, phonon density of states from given force constants (28 atoms): 6 s on 4 vCPUs (AMD EPYC).", "Together these used 11 vCPU-hours."]}}